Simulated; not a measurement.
{"formula": "Ca3La2", "space_group": "R-3m", "property": "magnetic moments under pressure", "method": {"name": "r²SCAN, from cells of slightly less and more volume with the shape and atoms relaxed, at 0 K", "program": "dft", "known_error": "In our tests of r²SCAN on three strongly magnetic metals, the net moment's fall with pressure was within 12% of the measured one in two of them, but three times too small in YFe₂, and in 29 crystals whose d ln m/d ln V was 1 or more, another meta-GGA found no magnetic order in half, and typically differed by a factor of two in the rest."}, "caution": "The crystal's structure or ground state is in some doubt; see the notes after the results.", "structure": {"cell": {"a": 3.875, "c": 48.133}, "sites": [["Ca", "3a", 0, 0, 0], ["Ca", "6c", 0, 0, 0.4014], ["La", "6c", 0, 0, 0.1975]], "relaxed_in": "r²SCAN", "starting_structure": "a calculated one from the Alexandria database"}, "values": {"log_moment_slope_with_log_volume": 0.96, "hydrostatic_bulk_modulus_GPa": 20.0}, "ground_state": {"method": "r²SCAN", "program": "dft", "energy_above_hull_meV_per_atom": 4, "magnetic_order": "antiferromagnetic"}, "notes_on_the_results": {"notes": ["With 2% less and more volume (steps of 0.02 in ln V), and the shape and atoms relaxed, in the same magnetic order, the pressure changes by +0.41 and −0.39 GPa, which is a bulk modulus of 20.0 GPa. Each 1% of volume changes a by 0.32% and c by 0.37%.", "The integral of the spin density's size, which is 0.57 μB per atom, changes by −2.06% when squeezed and by +1.80% when stretched, so d ln m/d ln V is 0.96.", "The remaining notes are on the crystal's structure and ground state.", "Only some starts reach its moments, and DFT often gives such a metal moments that the real one lacks, so this one's may not be real."]}, "run_times": {"this_property": ["r²SCAN relaxation in a fixed cell, 5 runs (10 atoms, 256 k-points, spin-polarised): from 33 s (1 step) to 60 s (3 steps) on 16 vCPUs (AMD EPYC), summing to 3.6 min."]}}